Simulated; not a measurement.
{"formula": "YTiO3", "space_group": "Pnma", "property": "dielectric response", "method": {"name": "PBEsol+U (U = 4 eV on Ti) perturbation theory, at 0 K, in its magnetic order", "program": "dft", "known_error": "In our tests of PBEsol on magnetic insulators, nearly all with a U, the electronic permittivity was typically 17% above the measured one (17 crystals, whose mean errors ran from 5 to 40%), and the static one typically 15% off, mostly too high, and at worst by about 43% (19, many measured at room temperature)."}, "notes": ["The indices and the reflectance, at normal incidence, hold well below the gap and above the vibrations, and the polarisability is by Clausius and Mossotti's relation. A single permittivity is a mean over directions, and the single index and the reflectance follow from the mean electronic permittivity. The principal indices are listed lowest first, and the birefringence is their spread.", "Tensors have x along a and y in the plane of a and b, and a Born tensor is that of the atom at its site's listed position, with a row for each direction of the field. An element's sites are numbered in the structure's order.", "The listed frequencies are harmonic, at Γ and transverse, with each degenerate set given once. Stability away from Γ wasn't calculated.", "The remaining notes are on the crystal's structure and ground state.", "r²SCAN+U can choose the wrong magnetic order, or give one to a crystal that really has none.", "A U can give moments to a compound with one d electron that really has none, as it does the metal SrVO₃, and VO₂, whose ions really pair."], "caution": "The crystal's structure or ground state is in some doubt; see the notes after the results.", "values": {"static_permittivity": 19.7, "electronic_permittivity": 5.11, "ionic_permittivity": 14.6, "refractive_index": 2.26, "principal_refractive_indices": [2.225, 2.276, 2.283], "birefringence": 0.058, "reflectance_below_the_gap": 0.15, "electronic_polarisability_Å3_per_formula_unit": 7.98, "static_permittivity_tensor": [[16.6, 0, 0], [0, 23.4, 0], [0, 0, 19.1]], "electronic_permittivity_tensor": [[5.18, 0, 0], [0, 4.95, 0], [0, 0, 5.21]], "born_charges_e": [{"site": "Y", "mean": 3.9, "tensor": [[3.98, 0, 0.13], [0, 3.69, 0], [0.29, 0, 4.05]]}, {"site": "Ti", "mean": 3.57, "tensor": [[3.52, -0.19, -0.26], [-0.31, 3.61, -0.26], [-0.12, -0.04, 3.59]]}, {"site": "O1", "mean": -2.56, "tensor": [[-2.03, 0, -0.54], [0, -3.18, 0], [-0.49, 0, -2.46]]}, {"site": "O2", "mean": -2.46, "tensor": [[-2.73, 0.16, 0.45], [0.15, -2.06, 0.07], [0.51, 0.02, -2.59]]}], "infrared_active_frequencies_cm-1": [132, 149, 151, 199, 200, 231, 263, 300, 309, 315, 321, 342, 342, 355, 378, 387, 422, 425, 457, 497, 506, 512, 517, 538, 546], "permittivity_that_each_adds": [0.24, 0.28, 3.41, 2.0, 0.27, 1.0, 0.08, 0.14, 0.6, 0.91, 0.03, 0.0, 0.12, 0.39, 1.23, 1.07, 0.12, 1.29, 0.25, 0.0, 0.0, 0.47, 0.37, 0.3, 0.0], "other_optical_frequencies_cm-1": [107, 140, 140, 145, 146, 158, 173, 216, 224, 225, 262, 264, 271, 293, 300, 301, 312, 354, 359, 385, 416, 435, 439, 468, 482, 484, 505, 516, 521, 628, 631, 658], "highest_polar_longitudinal_frequency_cm-1": 684}, "measured": ["The measured static permittivity is 13.6, along a, at 25 K, by infrared ellipsometry, on a single crystal (Kovaleva et al., arXiv:0811.4404, 2008). In this crystal's measurements the axes have been renamed where needed, so that a, b and c should be those of about 5.69, 7.61 and 5.33 Å. The papers and the calculated cell may name them otherwise.", "The measured static permittivity is 17.7, along b, at 25 K, by infrared ellipsometry, on a single crystal (Kovaleva et al., arXiv:0811.4404, 2008). In this crystal's measurements the axes have been renamed where needed, so that a, b and c should be those of about 5.69, 7.61 and 5.33 Å. The papers and the calculated cell may name them otherwise.", "The measured static permittivity is 13.7, along c, at 25 K, by infrared ellipsometry, on a single crystal (Kovaleva et al., arXiv:0811.4404, 2008). In this crystal's measurements the axes have been renamed where needed, so that a, b and c should be those of about 5.69, 7.61 and 5.33 Å. The papers and the calculated cell may name them otherwise.", "A static permittivity can change greatly with temperature where a phonon is soft.", "Measured: electronic permittivity 3.8 (along b, 25 K, far-infrared ellipsometry).", "Measured: electronic permittivity 4.1 (along a, 25 K, far-infrared ellipsometry).", "Measured: electronic permittivity 3.5 (along c, 25 K, far-infrared ellipsometry).", "Measured: highest zone-centre phonon 650 cm⁻¹ (single crystal, 80 K, polarized Raman scattering).", "Measured: static permittivity 13.7 (orthorhombic GdFeO3-type perovskite, single crystal, along c, 25 K, far-infrared spectroscopic ellipsometry).", "Measured: static permittivity 13.6 (orthorhombic GdFeO3-type perovskite, single crystal, along a, 25 K, far-infrared spectroscopic ellipsometry).", "Measured: static permittivity 17.7 (orthorhombic GdFeO3-type perovskite, single crystal, along b, 25 K, far-infrared spectroscopic ellipsometry)."], "structure": {"cell": {"a": 5.725, "b": 7.613, "c": 5.332}, "sites": [["Y", "4c", 0.0749, 0.25, 0.4768], ["Ti", "4a", 0, 0, 0], ["O", "4c", 0.4553, 0.25, 0.625], ["O", "8d", 0.1894, 0.5585, 0.6903]], "relaxed_in": "r²SCAN+U (U = 1.4 eV on Ti)", "starting_structure": "a measured one from the Crystallography Open Database"}, "ground_state": {"method": "r²SCAN+U", "program": "dft", "energy_above_hull_meV_per_atom": 0, "magnetic_order": "ferromagnetic"}, "notes_on_the_results": {"notes": ["Perturbation theory here doesn't take r²SCAN+U with spin, so the crystal was relaxed again in PBEsol+U, with a U of 4 eV on Ti. These results are for that crystal, and the structure that is given is the one from which it began. The new cell is 0.5% smaller, and its gap on the k-mesh is 2.28 eV.", "Of the 14.6 that the ions add to the mean permittivity, 3.41 comes from the vibration at 151 cm⁻¹ (kinetic energy 58% O, 28% Y and 14% Ti), 2.00 from that at 199 cm⁻¹ (42% Y, 37% O and 21% Ti) and 1.29 from that at 425 cm⁻¹ (72% O and 27% Ti). The lowest vibration that adds 0.1 or more is at 132 cm⁻¹ (72% Y and 19% Ti), and adds 0.24. The polar vibrations' mean frequency, weighted by what each adds and taken over inverse squares, is 219 cm⁻¹.", "The lowest optical vibration's kinetic energy is 67% Y and 24% O, and the highest one's 100% O.", "The structure's symmetry forbids piezoelectricity.", "The remaining notes are on the crystal's structure and ground state.", "Learned potentials relaxed some other structures of this formula and put them higher, and DFT didn't calculate them, so one may still be lower."]}, "run_times": {"this_property": ["PBEsol+U single point, 5 runs (20 atoms, spin-polarised): from 4 s (24 k-points, light settings) to 27 s (180 k-points) on 4 vCPUs (AMD EPYC), summing to 64 s.", "PBEsol+U search for the lowest filling of the orbitals, 2 runs (20 atoms, 18 k-points, spin-polarised, light settings): 5 to 60 s each on 4 vCPUs (AMD EPYC).", "PBEsol+U relaxation (20 atoms, 36 k-points, spin-polarised, 9 steps): 89 s on 4 vCPUs (AMD EPYC).", "PBEsol+U single point with band energies, 2 runs (20 atoms, 180 k-points, spin-polarised): 10 s (bands at 32 k-points) and 20 s (bands at 73 k-points) on 16 vCPUs (AMD EPYC).", "PBEsol+U DFPT Γ-point phonons, permittivity and Born charges with their ground state (20 atoms, 72 k-points, 288-point k-mesh for the field's response in a reduced basis, spin-polarised): 6.5 min on 16 vCPUs (AMD EPYC).", "Together these used 2.1 vCPU-hours."]}}